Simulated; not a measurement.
{"property": "adsorption energy", "adsorbate": "HfCp(NMe2)3", "adsorbate_name": "(cyclopentadienyl)tris(dimethylamido)hafnium", "adsorbate_formula": "C11H23HfN3", "surface": "bare β-Mo₂N(001)", "series": ["Adsorption of compounds of Hf on bare β-Mo₂N(001), changing the ligands", "Adsorption of HfCp(NMe2)3 on the bare (100) faces of cubic nitrides and carbides, changing the compound"], "definition": "The energy of the slab with one adsorbate, less those of the relaxed clean slab and the free adsorbate, so that a negative one means binding. It has no zero-point, thermal or spin–orbit term.", "method": "Plane-wave PAW DFT, with a dipole correction and Gaussian smearing of 0.2 eV, extrapolated to none. r²SCAN+rVV10 relaxed the slabs at a cutoff of 570 eV with a shifted 2×2 mesh, and their energies are single points with a Γ-centred 3×3 mesh. rev-vdW-DF2 and vdW-DF2 each relaxed the lowest structure and its references again, with no search of its own (so a looser form may be lower in it) and with the slab scaled to its own lattice, at 510 eV (570 for vdW-DF2). The free adsorbate is in a box, at Γ with 0.01 eV of smearing, relaxed from a conformer that the learned potential OrbMol chose. The DFT code's cutoffs are the middle of a smooth edge, and its single points have its search for lower electronic states. The slab's runs have no spin, though r²SCAN+rVV10 would lower the clean one's free energy at this smearing by 0.04 eV by making it magnetic, which is probably an artefact.", "slab": "The slab was cut from the bulk crystal, with 4 atomic layers. The lowest 2 are held at the bulk's places. The best arrangements from annealing with the learned potential PET-MAD-S were at most 0.01 eV lower in DFT. Its cell has 64 Mo and 32 N, and one adsorbate on one side, which is 0.69 per nm².", "search": "The learned potential PET-MAD with D3 and another learned potential proposed poses from 240 starts and 48 further moves. DFT took a few steps in 14 trials, and went on to relax 4. The search was for the whole molecule, and didn't look for its reactions, whose products may lie much lower. A further search with PET-MAD, from 80 more starts, let the molecule's ligands slip on its metal, and DFT's trials include its best whole poses. Starts were put in contact, so a barrier may lie between the gas and a structure here.", "known_errors": "Against 5 measured energies of small molecules on RuO₂, IrO₂ and TiN, r²SCAN+rVV10 failed our check. It missed them by 0.47 eV on average (41% of their mean), mostly binding too strongly. The other methods' errors in the energies were 31% in rev-vdW-DF2, 17% in vdW-DF2 and 36% in RPBE. None of those adsorbates had Hf. Against the RPA on its own structures, on Cu, Ru, Mo and TiN, r²SCAN+rVV10 bound molecules more strongly by 0.42 eV on average (44%, in 38 cases), and atoms and radicals by 0.45 eV (12%, in 17). rev-vdW-DF2 did so by 21% and 13%. In 70 random cases, two searches that were at least as thorough as this one differed by over 0.05 eV in five (by up to 1.2 eV, or about 50%), and in a sixth only one of them found a minimum with the molecule whole. So a lower structure is missed in a few per cent or more. In 25 cases, 1.3 to 2 times the area moved the energy by 0.02 eV on average (1%), and 0.19 at most. On ten metallic faces two more held layers moved CO's and O's energies by 0.06 eV on average (2%), and by 0.13 at most.", "notes": ["A ligand has slipped or loosened, so that 2 of the molecule's 5 Hf–C bonds are still near a normal length.", "The energies here count from a higher, metastable form."], "doubts": ["Some of these results are doubtful; see the notes after them."], "adsorption_energy_eV": {"r²SCAN+rVV10": -3.89, "rev-vdW-DF2": -3.37, "vdW-DF2": -1.49}, "agreement": "The 3 functionals agree on the sign. They span 2.40 eV, or 62% of r²SCAN+rVV10's value.", "in_r²SCAN+rVV10": {"geometry": {"about": "A bond here is a distance within 0.4 Å of the sum of two covalent radii, or 0.3 Å with H.", "binding": "Its Hf is bonded to 1 N of the surface; 2 of its C are each bonded to 2 Mo of the surface; 2 of its C are each bonded to 1 Mo of the surface; 2 of its N are each bonded to 1 Mo of the surface; 2 of its H are each bonded to 1 Mo of the surface. Within the adsorbate 2 Hf–C bonds opened.", "bonds_to_the_surface": {"adsorbate Hf (which had bonds to 5 C and 3 N) to surface N (which had bonds to 5 Mo)": {"ang": [2.31], "bond_index_ICOBI": [0.43]}, "adsorbate C (which had bonds to 2 C, 1 H and 1 Hf) to surface Mo (which had 3 N among its neighbours)": {"ang": [2.22, 2.27, 2.28], "bond_index_ICOBI": [0.41, 0.37, 0.52]}, "adsorbate C (which had bonds to 2 C, 1 H and 1 Hf) to surface Mo (which had 2 N among its neighbours)": {"ang": [2.29, 2.31, 2.37], "bond_index_ICOBI": [0.33, 0.5, 0.28]}, "adsorbate N (which had bonds to 2 C and 1 Hf) to surface Mo (which had 2 N among its neighbours)": {"ang": [2.26], "bond_index_ICOBI": [0.41]}, "adsorbate N (which had bonds to 2 C and 1 Hf) to surface Mo (which had 3 N among its neighbours)": {"ang": [2.27], "bond_index_ICOBI": [0.41]}, "adsorbate H (which had bonds to 1 C) to surface Mo (which had 2 N among its neighbours)": {"ang": [2.03], "bond_index_ICOBI": [0.1]}, "adsorbate H (which had bonds to 1 C) to surface Mo (which had 3 N among its neighbours)": {"ang": [2.04], "bond_index_ICOBI": [0.11]}}, "height_of_its_lowest_C_over_the_outermost_Mo_and_N_ang": 1.53, "its_most_changed_bonds_free_and_adsorbed_ang": {"Hf–C": [[2.512, 4.071], [2.537, 4.006], [2.535, 3.027], [2.559, 2.172]], "Hf–N": [[2.036, 2.173], [2.047, 2.16], [2.042, 2.076]], "C–C": [[1.41, 1.499], [1.418, 1.507], [1.414, 1.475], [1.412, 1.469]]}, "largest_move_in_the_slab_but_for_H_ang": {"Mo": 0.28}, "shortest_distance_to_its_periodic_images_ang": 4.05}, "parts_of_the_energy_eV": {"straining_the_slab": 1.21, "straining_the_adsorbate": 5.61, "between_its_periodic_images_without_the_slab": -0.01, "joining_the_two_in_those_shapes": -10.7}, "rVV10's_term_within_the_whole_eV": -1.51, "bader_charges_e": {"net_on_the_adsorbate's_atoms": -1.1, "at_its_closest_bonds_before_and_after": {"adsorbate Hf (which had bonds to 5 C and 3 N)": [2.35, 2.29], "surface N (which had bonds to 5 Mo)": [-1.52, -1.64], "adsorbate N (which had bonds to 2 C and 1 Hf)": [-1.26, -1.22], "adsorbate C (which had bonds to 2 C, 1 H and 1 Hf)": [-0.15, -0.31]}}, "dipole_of_the_free_adsorbate_debye": 0.21, "work_function_clean_and_covered_eV": [3.79, 3.08], "d_band_centre_of_the_clean_site_from_the_fermi_level_eV": {"Mo": -0.35}, "other_relaxed_structures": [{"binding": "3 of its N are each bonded to 1 Mo of the surface.", "closest_bonds": ["adsorbate N (which had bonds to 2 C and 1 Hf) to surface Mo (which had 3 N among its neighbours), 2.25 Å", "adsorbate N (which had bonds to 2 C and 1 Hf) to surface Mo (which had 3 N among its neighbours), 2.26 Å"], "energy_from_the_same_zero_eV": -3.23}, {"binding": "Its Hf is bonded to 1 N of the surface; 3 of its N are each bonded to 1 Mo of the surface.", "closest_bonds": ["adsorbate Hf (which had bonds to 5 C and 3 N) to surface N (which had bonds to 5 Mo), 2.23 Å", "adsorbate N (which had bonds to 2 C and 1 Hf) to surface Mo (which had 3 N among its neighbours), 2.24 Å"], "energy_from_the_same_zero_eV": -3.2}], "structure": {"about": "In Å, from the slab's nearest atom, with z along the outward normal.", "cell_ang": [[12.014, 0.0, 0.0], [0.0, 12.014, 0.0], [0.0, 0.0, 30.0]], "adsorbate": ["Hf -1.55 -5.13 2.69", "C -2.61 -2.50 2.49", "C -1.40 -3.02 3.21", "C -0.22 -2.41 2.52", "C -0.71 -1.25 1.79", "C -2.18 -1.28 1.78", "H -3.56 -2.46 3.02", "H -1.41 -2.84 4.29", "H 0.73 -2.35 3.06", "H -0.17 -0.27 2.01", "H -2.76 -0.34 2.11", "C -0.61 -6.15 5.75", "N -1.46 -5.62 4.71", "C -2.60 -4.99 5.33", "H -0.30 -5.36 6.45", "H -1.12 -6.93 6.34", "H 0.30 -6.60 5.35", "H -3.25 -4.49 4.59", "H -3.24 -5.70 5.88", "H -2.30 -4.20 6.04", "C 0.23 -7.66 2.79", "N 0.27 -6.25 2.35", "C 1.48 -5.62 2.89", "H -0.02 -7.76 3.84", "H -0.56 -8.20 2.23", "H 1.20 -8.14 2.61", "H 1.52 -4.57 2.62", "H 1.55 -5.72 3.98", "H 2.39 -6.13 2.49", "C -4.75 -5.53 2.75", "N -3.46 -6.13 2.43", "C -3.44 -7.47 3.04", "H -4.98 -5.60 3.82", "H -4.80 -4.49 2.43", "H -5.59 -6.10 2.26", "H -2.53 -8.00 2.77", "H -4.29 -8.06 2.70", "H -3.47 -7.39 4.13"], "nearest_atoms_of_the_slab": ["Mo 0.00 0.00 0.00", "Mo -2.96 -0.05 0.10", "Mo 0.09 -6.04 0.11", "Mo -3.09 -6.11 0.19", "Mo 0.00 -2.78 0.28", "Mo -5.98 -6.01 -0.01", "Mo -2.90 -2.92 0.24", "N -1.45 -4.54 0.46", "Mo 0.05 -8.97 0.07", "N 1.61 -7.54 0.29", "N -4.54 -7.59 0.31", "Mo 3.03 -5.97 0.08", "N 1.68 -1.47 0.37", "N -1.47 1.53 0.32", "N -4.59 -1.48 0.34", "Mo -2.98 -9.05 -0.02", "Mo -6.03 -3.02 0.10", "N -7.48 -4.53 0.43", "Mo -6.00 -9.07 0.08", "Mo 3.05 -9.03 -0.02", "Mo 3.05 -3.00 0.00", "Mo -1.45 -1.50 -1.69", "Mo 3.08 0.04 0.10", "Mo -5.99 0.01 0.01"]}}, "as_the_other_functionals_relaxed_it": {"rev-vdW-DF2": {"lattice_longer_by_percent": 0.3, "bond_from_its_Hf_to_N_ang": 2.33}, "vdW-DF2": {"lattice_longer_by_percent": 2.9, "bond_from_its_Hf_to_N_ang": 2.39}}, "orbital_levels_from_the_vacuum_eV": {"about": "An empty level within 1.2 eV of the vacuum is left out.", "r²SCAN+rVV10": {"free_adsorbate": {"highest_filled": -4.55}}}, "notes_on_the_results": {"doubts": ["It counts as whole, but has 3 Hf–C bonds stretched by over 18%, and so has gone part of the way to a reaction."]}, "runs_below": "They are those on the slab with its adsorbate, and any that ran out of memory. The references' had like inputs, and are left out with their warnings. The first steps were stopped after six on purpose, which the DFT code can call a failure.", "run_times": ["run in the DFT code that needed more memory, 2 runs: 83 to 446 s each on 8 vCPUs (AMD EPYC).", "relaxations with a learned potential, and not DFT (134 atoms): 75 s on one shared H100.", "search for poses with the learned potential PET-MAD-S 1.6.0 and D3, 2 runs (134 atoms): 1,158 to 1,995 s each on 16 vCPUs (Intel Xeon).", "r²SCAN+rVV10 first steps from several poses in the DFT code, 4 runs (134 atoms): 1,512 to 7,789 s each on 8 vCPUs (AMD EPYC, Intel Xeon).", "r²SCAN+rVV10 relaxation, 5 runs (134 atoms): 908 to 4,980 s each on 8 vCPUs (AMD EPYC, Intel Xeon).", "r²SCAN+rVV10 single point, 3 runs (134 atoms): 435 to 2,003 s each on 16 vCPUs (AMD EPYC, Intel Xeon).", "rev-vdW-DF2 relaxation (134 atoms): 664 s on 8 vCPUs (AMD EPYC).", "rev-vdW-DF2 single point (134 atoms): 252 s on 16 vCPUs (Intel Xeon).", "vdW-DF2 relaxation (134 atoms): 278 s on 16 vCPUs (AMD EPYC).", "vdW-DF2 single point (134 atoms): 431 s on 16 vCPUs (Intel Xeon)."]}